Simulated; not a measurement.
{"formula": "K4Fe3F12", "space_group": "C2/m", "property": "refractive index and optical absorption", "method": {"name": "r²SCAN+U by independent particles, moved to HSE06's gap, without excitons, local fields, phonons or spin–orbit coupling", "program": "dft", "known_error": "We have no test on magnets, and in our tests on 54 other crystals with direct gaps over 1.2 eV, it missed the refractive index measured below the gap by 3% on average."}, "notes": ["In a magnet one shift for all transitions is crude, and those within an ion's own shell, which colour many such crystals, are missing.", "The onsets share the error of HSE06's gap. In our tests on 44 magnetic insulators of 3d metals, HSE06 missed the measured gap, mostly an edge of absorption, by 0.7 eV on average, and was usually too wide.", "Coordinates of k are in the reciprocal axes of the conventional cell.", "The remaining notes are on the crystal's structure and ground state.", "In our tests on five chlorides and bromides, the gap in r²SCAN with a U was up to 1.5 eV too narrow. We have tested no fluoride, whose gap may be several eV too narrow.", "r²SCAN+U can choose the wrong magnetic order, or give one to a crystal that really has none.", "With a U, an order of the d orbitals can distort a crystal far more than it really does."], "caution": "The crystal's structure or ground state is in some doubt; see the notes after the results.", "structure": {"cell": {"a": 9.963, "b": 5.758, "c": 9.838, "beta": 109.31}, "sites": [["K", "4i", 0.1392, 0, 0.4152], ["K", "4i", 0.2854, 0, 0.8628], ["Fe", "2a", 0, 0, 0], ["Fe", "4i", 0.42, 0, 0.2568], ["F", "4i", 0.2177, 0, 0.1217], ["F", "4i", 0.3838, 0, 0.6419], ["F", "8j", 0.0438, 0.2611, 0.8792], ["F", "8j", 0.1274, 0.2553, 0.6415]], "relaxed_in": "r²SCAN+U (U = 2.5 eV on Fe)", "starting_structure": "a measured one from the Crystallography Open Database"}, "values": {"refractive_index_at_long_wavelengths": 1.52, "electronic_permittivity": 2.32, "refractive_index_at_589_nm": 1.54, "refractive_index_at_589_nm_by_polarisation": {"nearly perpendicular to the ab plane": 1.53, "along b": 1.55, "at 3° from a": 1.55}, "birefringence_at_long_wavelengths": 0.016, "birefringence_at_589_nm": 0.018, "abbe_number": null, "onset_of_direct_absorption_at_1_per_μm_eV": 4.4, "onset_above_band_gap_eV": 2.25, "onset_of_direct_absorption_at_10_per_μm_eV": 5.42, "direct_absorption_at_589_nm_per_μm": 0, "efficiency_of_an_ideal_solar_cell_0.5_μm_thick_by_direct_absorption_percent": 0.0}, "ground_state": {"method": "r²SCAN+U", "program": "dft", "energy_above_hull_meV_per_atom": 0, "magnetic_order": "ferrimagnetic", "kind_of_order_is_decided_in_this_method": false}, "notes_on_the_results": {"notes": ["Every transition is moved up by 0.84 eV, which makes the least direct gap 4.29 eV, as in HSE06. The band gap in HSE06 is 2.15 eV, and without a phonon or the flip of a spin nothing is absorbed between the two.", "The transition across r²SCAN+U's least direct gap, at the zone-boundary point k = (1, 0, −0.5), is forbidden or nearly so: its Kane energy 2|p|²/m is under 0.01 eV. The first transition at that point whose mean Kane energy is 1 eV or more lies 1.30 eV higher.", "The polarisations' onsets lie close together: their spread, from where one reaches 1 per μm to where all do, is 0.05 eV.", "Up to 11 eV, the mean ε₂, smoothed, has peaks of 0.34 at 4.5 eV, 2.0 at 5.6 eV, 1.0 at 6.5 eV and 1.2 at 8.4 eV.", "The mean index rises by 0.0136 from 656 to 486 nm, for an Abbe number of 39.7, which doesn't count, since with the flip of a spin the crystal could absorb some of that light across its band gap.", "Sunlight (AM1.5G) offers 11.5 mA/cm² above the band gap of 2.15 eV, of which a film 500 nm thick on a mirror, with no reflection at its front, absorbs 0.0 by direct transitions. With only the radiative loss of a perfect absorber with that gap, a film's efficiency would be 0.0%.", "The remaining notes are on the crystal's structure and ground state.", "The crystal's structure is within 0.1 Å of space group R-3m.", "The crystal's relaxation began in space group R-3m with 19 atoms in the primitive cell, and didn't keep that symmetry.", "The magnetic order is undecided, since the lowest states are too close to rank with confidence."]}, "run_times": {"this_property": ["HSE06 single point with band energies (19 atoms, 30 k-points, bands at 4 k-points, spin-polarised): 2.0 min on 16 vCPUs (AMD EPYC).", "r²SCAN+U single point with independent-particle optics, 2 runs (19 atoms, 196 k-points, spin-polarised): 65 s (1 k-point for the optics, 46 empty bands) and 15 min (73 empty bands) on 16 vCPUs (AMD EPYC).", "Together these used 4.7 vCPU-hours."]}}